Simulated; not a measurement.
{"formula": "Sr4Ta2O9", "space_group": "P6_3/m", "property": "infrared spectrum", "method": {"name": "r²SCAN, from the harmonic vibrations at Γ and the Born charges", "program": "dft", "known_error": "In our tests of r²SCAN on 200 measured infrared and Raman lines of 41 crystals, half of the frequencies were within 1.6% and nine in ten within 7%, soft ones worst, but no intensity was compared with a measurement."}, "notes": ["By symmetry, the optical modes are 7Ag + 6E1g + 8E2g, seen in Raman spectra alone; 7Au + 8E1u, seen in infrared spectra alone; and 7Bg + 8Bu + 7E2u, seen in neither.", "Only a few kinds of bond are examined in naming a mode's motion, so it may also stretch others.", "The lines are at their harmonic, transverse frequencies. Stability away from Γ wasn't calculated. Intensities are areas, averaged over directions and for a mole of the formula as it's written. A relative one has the largest as 100, and is null where symmetry forbids the line. Brackets give the direction of the field that is absorbed. Only the main shares of the kinetic energy are given.", "The values leave out spin–orbit coupling.", "The remaining notes are on the crystal's structure and ground state.", "In a wide-gap oxide of Ti, V, Nb, Ta, Mo or W, the gap in r²SCAN is typically 0 to 15% below the measured edge of absorption, by our tests."], "values": {"infrared_active_lines": 15, "strongest_line_cm-1": 651, "its_intensity_km_per_mol": 3679, "total_intensity_km_per_mol": 11177, "highest_polar_longitudinal_frequency_cm-1": 802, "lines": [{"frequency_cm-1": 41, "symmetry": "Au (∥ c)", "relative_intensity": 3, "raman_active": false, "kinetic_energy": "Sr 72%, Ta 17%"}, {"frequency_cm-1": 46, "symmetry": "E2u", "relative_intensity": null, "raman_active": false, "kinetic_energy": "Ta 39%, Sr 33%, O 28%", "motion": "turns Ta₂O₉ groups"}, {"frequency_cm-1": 46, "symmetry": "E2g", "relative_intensity": null, "raman_active": true, "kinetic_energy": "Ta 45%, Sr 33%, O 22%", "motion": "shifts Ta₂O₉ groups"}, {"frequency_cm-1": 53, "symmetry": "E1g", "relative_intensity": null, "raman_active": true, "kinetic_energy": "O 41%, Ta 36%, Sr 23%", "motion": "turns Ta₂O₉ groups"}, {"frequency_cm-1": 59, "symmetry": "Bg", "relative_intensity": null, "raman_active": false, "kinetic_energy": "Sr 57%, Ta 30%"}, {"frequency_cm-1": 68, "symmetry": "Bg", "relative_intensity": null, "raman_active": false, "kinetic_energy": "Sr 95%"}, {"frequency_cm-1": 93, "symmetry": "Au (∥ c)", "relative_intensity": 0, "raman_active": false, "kinetic_energy": "Sr 90%"}, {"frequency_cm-1": 101, "symmetry": "Bg", "relative_intensity": null, "raman_active": false, "kinetic_energy": "Ta 51%, Sr 44%"}, {"frequency_cm-1": 105, "symmetry": "E1u (⊥ c)", "relative_intensity": 13, "raman_active": false, "kinetic_energy": "O 51%, Sr 46%"}, {"frequency_cm-1": 110, "symmetry": "E2g", "relative_intensity": null, "raman_active": true, "kinetic_energy": "Sr 56%, O 43%"}, {"frequency_cm-1": 120, "symmetry": "E2u", "relative_intensity": null, "raman_active": false, "kinetic_energy": "Sr 45%, O 43%"}, {"frequency_cm-1": 126, "symmetry": "Ag", "relative_intensity": null, "raman_active": true, "kinetic_energy": "Sr 94%"}, {"frequency_cm-1": 133, "symmetry": "Bu", "relative_intensity": null, "raman_active": false, "kinetic_energy": "Sr 93%"}, {"frequency_cm-1": 139, "symmetry": "E1u (⊥ c)", "relative_intensity": 5, "raman_active": false, "kinetic_energy": "Sr 83%"}, {"frequency_cm-1": 154, "symmetry": "Bu", "relative_intensity": null, "raman_active": false, "kinetic_energy": "Sr 57%, Ta 27%, O 17%"}, {"frequency_cm-1": 157, "symmetry": "E1g", "relative_intensity": null, "raman_active": true, "kinetic_energy": "O 48%, Ta 39%", "motion": "bends Ta₂O₉ groups"}, {"frequency_cm-1": 171, "symmetry": "E2u", "relative_intensity": null, "raman_active": false, "kinetic_energy": "Sr 75%, O 22%"}, {"frequency_cm-1": 173, "symmetry": "E2g", "relative_intensity": null, "raman_active": true, "kinetic_energy": "Sr 71%, O 23%"}, {"frequency_cm-1": 176, "symmetry": "E1u (⊥ c)", "relative_intensity": 3, "raman_active": false, "kinetic_energy": "Sr 88%"}, {"frequency_cm-1": 179, "symmetry": "E1g", "relative_intensity": null, "raman_active": true, "kinetic_energy": "Sr 63%, O 20%, Ta 17%"}, {"frequency_cm-1": 181, "symmetry": "E2u", "relative_intensity": null, "raman_active": false, "kinetic_energy": "Sr 44%, Ta 38%, O 17%"}, {"frequency_cm-1": 186, "symmetry": "Au (∥ c)", "relative_intensity": 6, "raman_active": false, "kinetic_energy": "Sr 88%"}, {"frequency_cm-1": 194, "symmetry": "Ag", "relative_intensity": null, "raman_active": true, "kinetic_energy": "Ta 63%, O 34%", "motion": "bends Ta₂O₉ groups"}, {"frequency_cm-1": 199, "symmetry": "E1u (⊥ c)", "relative_intensity": 17, "raman_active": false, "kinetic_energy": "Sr 39%, O 39%, Ta 22%"}, {"frequency_cm-1": 201, "symmetry": "E2g", "relative_intensity": null, "raman_active": true, "kinetic_energy": "O 41%, Sr 39%, Ta 20%"}, {"frequency_cm-1": 209, "symmetry": "Bu", "relative_intensity": null, "raman_active": false, "kinetic_energy": "O 63%, Sr 22%", "motion": "turns Ta₂O₉ groups"}, {"frequency_cm-1": 239, "symmetry": "Ag", "relative_intensity": null, "raman_active": true, "kinetic_energy": "O 82%, Ta 18%", "motion": "turns Ta₂O₉ groups"}, {"frequency_cm-1": 243, "symmetry": "Bu", "relative_intensity": null, "raman_active": false, "kinetic_energy": "Ta 42%, O 37%, Sr 21%"}, {"frequency_cm-1": 245, "symmetry": "Au (∥ c)", "relative_intensity": 6, "raman_active": false, "kinetic_energy": "O 77%, Ta 18%", "motion": "bends Ta₂O₉ groups"}, {"frequency_cm-1": 275, "symmetry": "Bg", "relative_intensity": null, "raman_active": false, "kinetic_energy": "O 94%", "motion": "bends Ta₂O₉ groups"}, {"frequency_cm-1": 315, "symmetry": "Bu", "relative_intensity": null, "raman_active": false, "kinetic_energy": "O 95%", "motion": "bends Ta₂O₉ groups"}, {"frequency_cm-1": 316, "symmetry": "E2g", "relative_intensity": null, "raman_active": true, "kinetic_energy": "O 82%, Ta 17%", "motion": "stretches Ta–O"}, {"frequency_cm-1": 316, "symmetry": "E1u (⊥ c)", "relative_intensity": 64, "raman_active": false, "kinetic_energy": "O 81%, Ta 18%", "motion": "stretches Ta–O"}, {"frequency_cm-1": 321, "symmetry": "Ag", "relative_intensity": null, "raman_active": true, "kinetic_energy": "O 93%", "motion": "bends Ta₂O₉ groups"}, {"frequency_cm-1": 333, "symmetry": "Au (∥ c)", "relative_intensity": 23, "raman_active": false, "kinetic_energy": "O 92%", "motion": "bends Ta₂O₉ groups"}, {"frequency_cm-1": 342, "symmetry": "E2u", "relative_intensity": null, "raman_active": false, "kinetic_energy": "O 97%", "motion": "bends Ta₂O₉ groups"}, {"frequency_cm-1": 352, "symmetry": "E1g", "relative_intensity": null, "raman_active": true, "kinetic_energy": "O 98%", "motion": "bends Ta₂O₉ groups"}, {"frequency_cm-1": 362, "symmetry": "E1u (⊥ c)", "relative_intensity": 19, "raman_active": false, "kinetic_energy": "O 94%", "motion": "bends Ta₂O₉ groups"}, {"frequency_cm-1": 368, "symmetry": "E2g", "relative_intensity": null, "raman_active": true, "kinetic_energy": "O 95%", "motion": "bends Ta₂O₉ groups"}, {"frequency_cm-1": 373, "symmetry": "Ag", "relative_intensity": null, "raman_active": true, "kinetic_energy": "O 93%", "motion": "bends Ta₂O₉ groups"}, {"frequency_cm-1": 378, "symmetry": "Bg", "relative_intensity": null, "raman_active": false, "kinetic_energy": "O 96%", "motion": "bends Ta₂O₉ groups"}, {"frequency_cm-1": 383, "symmetry": "Bu", "relative_intensity": null, "raman_active": false, "kinetic_energy": "O 91%", "motion": "bends Ta₂O₉ groups"}, {"frequency_cm-1": 454, "symmetry": "E1u (⊥ c)", "relative_intensity": 3, "raman_active": false, "kinetic_energy": "O 100%", "motion": "bends Ta₂O₉ groups"}, {"frequency_cm-1": 455, "symmetry": "E2g", "relative_intensity": null, "raman_active": true, "kinetic_energy": "O 100%", "motion": "bends Ta₂O₉ groups"}, {"frequency_cm-1": 464, "symmetry": "E2u", "relative_intensity": null, "raman_active": false, "kinetic_energy": "O 99%", "motion": "stretches Ta–O antisymmetrically"}, {"frequency_cm-1": 465, "symmetry": "E1g", "relative_intensity": null, "raman_active": true, "kinetic_energy": "O 99%", "motion": "stretches Ta–O antisymmetrically"}, {"frequency_cm-1": 520, "symmetry": "Au (∥ c)", "relative_intensity": 29, "raman_active": false, "kinetic_energy": "O 93%", "motion": "stretches Ta–O"}, {"frequency_cm-1": 543, "symmetry": "Ag", "relative_intensity": null, "raman_active": true, "kinetic_energy": "O 97%", "motion": "stretches Ta–O symmetrically"}, {"frequency_cm-1": 543, "symmetry": "Bu", "relative_intensity": null, "raman_active": false, "kinetic_energy": "O 97%", "motion": "stretches Ta–O symmetrically"}, {"frequency_cm-1": 603, "symmetry": "Bg", "relative_intensity": null, "raman_active": false, "kinetic_energy": "O 91%", "motion": "stretches Ta–O"}, {"frequency_cm-1": 650, "symmetry": "E2u", "relative_intensity": null, "raman_active": false, "kinetic_energy": "O 93%", "motion": "stretches Ta–O antisymmetrically"}, {"frequency_cm-1": 651, "symmetry": "E1u (⊥ c)", "relative_intensity": 100, "raman_active": false, "kinetic_energy": "O 93%", "motion": "stretches Ta–O antisymmetrically"}, {"frequency_cm-1": 658, "symmetry": "E1g", "relative_intensity": null, "raman_active": true, "kinetic_energy": "O 94%", "motion": "stretches Ta–O antisymmetrically"}, {"frequency_cm-1": 658, "symmetry": "E2g", "relative_intensity": null, "raman_active": true, "kinetic_energy": "O 93%", "motion": "stretches Ta–O antisymmetrically"}, {"frequency_cm-1": 773, "symmetry": "Au (∥ c)", "relative_intensity": 12, "raman_active": false, "kinetic_energy": "O 99%", "motion": "stretches Ta–O symmetrically"}, {"frequency_cm-1": 806, "symmetry": "Bg", "relative_intensity": null, "raman_active": false, "kinetic_energy": "O 98%", "motion": "stretches Ta–O symmetrically"}, {"frequency_cm-1": 810, "symmetry": "Bu", "relative_intensity": null, "raman_active": false, "kinetic_energy": "O 97%", "motion": "stretches Ta–O symmetrically"}, {"frequency_cm-1": 814, "symmetry": "Ag", "relative_intensity": null, "raman_active": true, "kinetic_energy": "O 98%", "motion": "stretches Ta–O symmetrically"}]}, "structure": {"cell": {"a": 5.886, "c": 15.69}, "sites": [["Sr", "2a", 0, 0, 0.25], ["Sr", "2b", 0, 0, 0], ["Sr", "4f", "1/3", "2/3", 0.1374], ["Ta", "4f", "1/3", "2/3", 0.6548], ["O", "6h", 0.4496, 0.04, 0.25], ["O", "12i", 0.0823, 0.3505, 0.6029]], "relaxed_in": "r²SCAN", "starting_structure": "a calculated one from the Materials Project"}, "ground_state": {"method": "r²SCAN", "program": "dft", "energy_above_hull_meV_per_atom": 7, "magnetic_order": "none"}, "notes_on_the_results": {"notes": ["The Born charges, as means over directions and each element's atoms, are 2.59 for Sr, 4.84 for Ta and −2.23 for O. A line's dipole needn't follow from the mean Born charges, since their principal values run from 1.71 to 3.55 for Sr and from −3.64 to −1.31 for O.", "The remaining notes are on the crystal's structure and ground state.", "The crystal's relaxation began in space group P-1 with 30 atoms in the primitive cell, and ended within 0.03 Å of the higher symmetry of space group P6_3/m.", "The crystal lies 7 meV per atom above another structure of this formula, one from Alexandria in space group P2_1/c."]}, "run_times": {"this_property": ["r²SCAN DFPT Γ-point phonons, permittivity and Born charges with their ground state (30 atoms, 24 k-points, further k-points of its own for the field's response): 2.2 min on 16 vCPUs (AMD EPYC)."]}}